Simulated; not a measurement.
{"formula": "MgCdMnTe3", "space_group": "P3m1", "property": "Bader charges", "method": {"name": "r²SCAN+rVV10, with Bader's analysis of the density", "program": "our DFT code", "known_error": "In our tests on over 100 crystals, our DFT code's and VASP's mean charges of an element differed by 0.01 e in the median, and by about 0.3 e at most, in perchlorates, where our DFT code's match a calculation with all the electrons."}, "notes": ["Sites are numbered by element in the order of the structure's list, and are given only where an element's atoms differ by 0.05 e or more.", "A Bader charge is not an oxidation state: in a salt it's usually smaller, and in an alloy it also counts how the atoms share the space.", "Our own script averages the atoms' charges, and gives any maximum of the density on a bond between two like atoms of a non-metal or metalloid to those atoms.", "The values leave out spin–orbit coupling.", "The remaining notes are on the crystal's structure and ground state.", "A non-collinear magnetic order, of which none was calculated, may be lower.", "Without a U, the gap in r²SCAN+rVV10 of a compound with moments on an open d shell can be several times too narrow.", "With spin–orbit coupling a gap in r²SCAN+rVV10 is usually too narrow, so it needn't be nearer the real one than the gap without.", "r²SCAN+rVV10 can choose the wrong magnetic order, or give one to a crystal that really has none."], "caution": "The crystal's structure or ground state is in some doubt; see the notes after the results.", "values": {"mean_charges_e": {"Mg": 1.6, "Cd": 0.6, "Mn": 0.99, "Te": -1.06}, "charges_of_unlike_sites_e": {"Te1": -0.86, "Te2": -0.89, "Te3": -1.44}, "mean_basin_volumes_Å3": {"Mg": 7.6, "Cd": 24.1, "Mn": 17.6, "Te": 49.5}}, "structure": {"cell": {"a": 4.539, "c": 11.095}, "sites": [["Mg", "1a", 0, 0, 0], ["Cd", "1b", "1/3", "2/3", 0.342], ["Mn", "1c", "2/3", "1/3", 0.6702], ["Te", "1a", 0, 0, 0.251], ["Te", "1b", "1/3", "2/3", 0.5963], ["Te", "1c", "2/3", "1/3", 0.9163]], "relaxed_in": "r²SCAN+rVV10", "starting_structure": "a calculated one, made by putting other elements into a structure from the Materials Project or the Crystallography Open Database and relaxing it with the learned potential PET-OMat"}, "ground_state": {"method": "r²SCAN+rVV10", "program": "our DFT code", "energy_above_hull_meV_per_atom": 17, "magnetic_order": "antiferromagnetic"}, "notes_on_the_results": {"notes": ["The remaining notes are on the crystal's structure and ground state.", "In its magnetic order, a distortion strains the crystal by up to 0.2%, which is averaged out in the structure that is given."]}, "run_times": {"this_property": ["Our DFT code, r²SCAN+rVV10 single point with Bader charges (12 atoms, 96 k-points, spin-polarised): 46 s on 16 vCPUs (Intel Xeon)."]}}